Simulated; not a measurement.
{"formula": "ErCu4Al8", "space_group": "I4/mmm", "property": "dilute substitutional solute", "of": {"solute": "Nb"}, "method": {"name": "r²SCAN supercell, relaxed in a fixed cell and corrected for its strain", "program": "our DFT code", "known_error": "In pure non-magnetic metals, plain r²SCAN missed 22 measured heats of solution by 0.13 eV on average and up to 0.5, 32 changes of volume by 0.6 Å³ and up to 3.8, with transition metals' the worst, and 18 bindings with a vacancy by 0.07 eV and up to 0.2, and all three heats at saturation were 0.3 to 0.7 eV too high; no compound was checked."}, "notes": ["One atom of Nb took the place of one of Al or Cu or Er in a supercell of 52 atoms that repeats every 10.1 Å, and the atoms were relaxed in the fixed cell. Each of four unlike sites was calculated.", "No site between the atoms was calculated. Each cell was relaxed again after the Nb had been pushed 0.3 Å off its place, so that no symmetry could hold it. That gained no more than 0.02 eV. A lower form may still have been missed. Zero-point motion and the entropy of vibrations are left out. The 4f electrons of Er are held in the core, so their moments are left out, and their number can't change.", "An element's sites are numbered in the order in which the structure lists them.", "The remaining notes are on the crystal's structure and ground state.", "Er is calculated as trivalent, with its 4f electrons held in the core, so their moment and levels are left out. Its PAW file is pslibrary's, regenerated with an added f projector that was set by agreement with VASP."], "values": {"replaces": "Al", "site": ["Al", "8i", 0.348, 0, 0], "heat_of_solution_from_its_element_eV": 0.19, "chemical_potential_of_the_replaced_atom_for_that_heat_from_its_element_eV": -0.06, "heat_of_solution_at_saturation_eV": 1.94, "change_of_volume_Å3_per_solute_atom": 4.9}, "structure": {"cell": {"a": 8.725, "c": 5.078}, "sites": [["Er", "2a", 0, 0, 0], ["Cu", "8f", 0.25, 0.25, 0.25], ["Al", "8i", 0.348, 0, 0], ["Al", "8j", 0.2815, 0.5, 0]], "relaxed_in": "r²SCAN", "starting_structure": "a calculated one from the Materials Project"}, "ground_state": {"method": "r²SCAN", "program": "our DFT code", "energy_above_hull_meV_per_atom": 0, "magnetic_order_without_4f_moments": "none"}, "notes_on_the_results": {"notes": ["Its heat of solution on Al1 is 0.19 eV, counted from bcc Nb (space group Im-3m). That is for the growth of the host that favours the solute most, with a chemical potential, counted from the element at 0 K, of −0.06 eV for Al, in equilibrium with solid ErAl₃ from the Materials Project and solid ErCu₅Al₇ (structure by analogy). The heat would be 0.25 eV on Cu, 0.34 eV on Er and 0.93 eV on Al2, in the growth that favours each. So those differences needn't be site preferences. The Nb prefers the site of Al1 to that of Cu by 0.13 eV where the host is grown poorest in Al, and the site of Al1 to that of Cu by under 0.01 eV where it is poorest in Cu or Er. At saturation the heat on Al1 is 1.94 eV, with chemical potentials, counted from the elements at 0 K, of −1.75 eV for Nb and −0.06 eV for Al, in equilibrium with solid ErAl₃ from the Materials Project, solid ErCu₅Al₇ (structure by analogy) and solid NbAl₃ from the Materials Project. That heat depends on how stable solid ErCu₅Al₇ really is, for which only a predicted structure was used. The higher the heat at saturation, the less dissolves.", "With the Nb on Al1, relaxing moves the nearest atoms: 9 Al by between 0.10 Å inwards and 0.07 Å outwards; 4 Cu by 0.08 Å outwards; 1 Er by 0.01 Å inwards. The Nb ends 0.13 Å off the site, and as nearest neighbours has 9 Al at 2.59 to 3.00 Å, 4 Cu at 2.79 Å and 1 Er at 3.15 Å. By the cell's stress and the host's bulk modulus, each atom of Nb would swell the crystal by 4.9 Å³, or 33% of a mean atom's volume. The Nb has next to no moment.", "On Cu the Nb would change the volume by +14.6 Å³, and has 8 Al at 2.58 to 2.68 Å and 2 Cu at 2.66 Å. On Er it would change the volume by −9.7 Å³, and has 12 Al at 2.95 to 3.14 Å and 8 Cu at 3.33 Å. On Al2 it would change the volume by +7.9 Å³, and has 4 Cu at 2.67 Å, 6 Al at 2.67 to 2.75 Å and 2 Er at 3.15 Å."]}, "run_times": {"this_property": ["Choice of a supercell: 2 s on 16 vCPUs (AMD EPYC).", "Our DFT code, r²SCAN single point, 11 runs: from 9 s (13 atoms, 768 k-points) to 2.9 min (52 atoms, 192 k-points) on 16 vCPUs, summing to 13 min.", "Our DFT code, r²SCAN relaxation in a fixed cell, 12 runs (52 atoms, 3×3×3 k-mesh): from 16 s (4 steps) to 79 s (6 steps) on 16 vCPUs (Intel Xeon), summing to 8.7 min.", "Together these used 5.8 vCPU-hours.", "Its runs, timed or not, include those on the perfect crystal, but not any shared ones behind its elements' energies and its competing phases."]}}